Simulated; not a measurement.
{"material": "amorphous Ge₂₃Sb₂₀S₃₈Te₁₉", "nominal_atomic_percent": {"Ge": 23.0, "S": 38.0, "Sb": 20.0, "Te": 19.0}, "how_its_cells_were_made": "A learned potential (a NEP) cooled 6 melts of about 100 atoms (starting temperature 1200 K) at 0.7 K/ps, under 0.3 GPa, and another, PET-MAD, annealed them. VASP, in r²SCAN+rVV10 without spin, then relaxed each glass's atoms and volume at 0 K. The melts were cooled under a load, which was chosen to bring six trial glasses near their measured densities. So fast a quench leaves more disorder than a real glass has, and the composition may really crystallise or unmix.", "cell": "Number 6 of 6. One cell's values scatter about the glass's.", "atoms_in_the_cell": {"Ge": 23, "S": 38, "Sb": 20, "Te": 19}, "structure": {"method": "A learned potential's quench, last relaxed in r²SCAN+rVV10 by our DFT code.", "cubic_cell_side_angstrom": 14.298, "positions_angstrom": {"Ge": [[5.96, 9.99, 1.35], [5.36, 5.78, 1.95], [13.11, 3.46, 5.24], [12.97, 6.01, 3.47], [7.91, 10.26, 5.77], [10.04, 1.39, 5.36], [12.91, 2.75, 1.98], [3.34, 6.77, 10.06], [5.87, 11.85, 4.15], [4.84, 0.42, 12.87], [4.22, 0.19, 5.65], [1.74, 7.94, 8.54], [5.89, 11.73, 12.32], [12.38, 11.74, 4.99], [6.32, 2.92, 5.18], [13.6, 8.96, 10.97], [13.69, 8.46, 6.09], [14.26, 0.7, 7.18], [9.97, 8.65, 0.66], [12.03, 8.21, 2.15], [1.34, 14.2, 5.24], [3.59, 4.28, 12.91], [8.45, 1.91, 8.47]], "S": [[4.71, 1.12, 7.6], [6.68, 13.34, 13.63], [6.09, 6.47, 13.35], [4.96, 10.07, 13.46], [7.79, 6.96, 9.78], [12.61, 10.47, 2.25], [2.87, 12.71, 5.96], [2.67, 2.32, 12.19], [5.82, 10.96, 6.26], [9.43, 10.98, 7.24], [4.43, 11.51, 2.56], [12.56, 4.86, 10.62], [3.31, 14.11, 0.24], [9.96, 13.66, 4.14], [10.54, 2.13, 9.24], [11.56, 8.6, 5.51], [11.92, 5.26, 5.5], [11.33, 4.57, 1.86], [0.07, 10.65, 6.27], [8.3, 0.01, 7.41], [13.89, 2.9, 7.26], [0.43, 7.75, 4.32], [10.47, 0.98, 0.71], [13.96, 0.37, 14.15], [6.07, 14.07, 4.48], [12.18, 1.69, 4.33], [9.75, 3.6, 12.53], [8.31, 8.08, 5.85], [8.21, 7.81, 1.87], [0.27, 3.9, 3.58], [7.89, 10.96, 3.66], [13.5, 10.78, 12.51], [1.32, 9.8, 9.79], [13.57, 7.49, 0.58], [12.11, 10.14, 9.36], [2.78, 1.47, 4.52], [4.67, 8.64, 10.2], [14.02, 7.18, 7.88]], "Sb": [[13.23, 2.71, 11.68], [13.87, 11.59, 8.6], [1.39, 3.04, 10.2], [8.64, 0.16, 2.3], [12.2, 5.59, 14.08], [1.33, 10.58, 13.74], [0.75, 10.63, 2.38], [6.09, 13.59, 8.63], [1.58, 13.41, 13.0], [10.21, 4.36, 10.23], [10.22, 10.91, 11.87], [8.8, 1.25, 12.73], [7.22, 8.32, 11.71], [10.14, 8.61, 7.52], [4.99, 5.11, 8.72], [6.15, 4.33, 12.04], [11.95, 13.28, 14.26], [7.81, 5.68, 0.77], [5.92, 7.84, 8.2], [2.96, 6.25, 4.9]], "Te": [[3.55, 3.99, 1.25], [11.18, 13.59, 11.54], [4.0, 12.7, 10.84], [2.85, 4.41, 7.07], [7.71, 11.16, 10.44], [1.16, 0.29, 9.45], [6.59, 2.52, 14.23], [3.28, 8.59, 6.49], [9.9, 7.54, 12.52], [12.06, 13.57, 7.2], [0.12, 3.87, 13.97], [6.7, 1.49, 10.44], [5.83, 5.59, 4.55], [14.11, 13.25, 3.34], [8.5, 2.81, 3.41], [7.96, 4.03, 7.04], [2.04, 6.3, 12.24], [4.13, 8.05, 2.08], [9.08, 11.11, 0.15]]}}, "density": {"method": "The volume that VASP's r²SCAN+rVV10 gave after the learned potential's quench.", "known_error": "It was about 4% under the measured density in 32 chalcogenide glasses and films.", "g_per_cm3": 4.4}, "thermal_conductivity": {"method": "Calculated by the harmonic theory of Allen and Feldman, in r²SCAN+rVV10 without spin, by our plane-wave PAW DFT code. That relaxed the cell's atoms again at its volume, to 0.003 eV/Å, and found its force constants by perturbation theory, at 300 eV and Γ. They were interpolated to 4×4×4 wavevectors, with the long-ranged forces of the Born charges. A mode's diffusivity sums its couplings to the others by the heat flux, and we gave that sum's delta function a Gaussian's standard deviation of 0.43 meV, which is four spacings of the lower half of the modes. The modes have Bose–Einstein statistics, and the structure is frozen at every temperature. Anharmonicity, the long free paths of sound waves, any electrons' heat and a film's interfaces are left out.", "known_error": "It usually reads low, and it failed its check on changes. For about 35 chalcogenide glasses and films at room temperature, it gave a median of about 0.75 of the measured value, and 0.6 to 1.15 for eight in ten. Most bulk selenides read about 0.7, as did Ge₂Sb₂Te₅, the best-measured film, while one laboratory's films and two Te-rich glasses mostly read high. It followed the changes among bulk Ge–Ga–Se glasses, but among like tellurides it did worse than assuming none. Other temperatures are unchecked, and many such glasses soften or crystallise below 600 K.", "at_300_k_w_per_m_k": 0.166, "along_x_y_and_z_at_300_k_w_per_m_k": [0.177, 0.16, 0.161], "by_temperature_w_per_m_k": {"100 K": 0.146, "150 K": 0.157, "200 K": 0.162, "250 K": 0.164, "300 K": 0.166, "400 K": 0.167, "500 K": 0.168, "600 K": 0.168}}, "dielectric_response": {"method": "Perturbation theory in r²SCAN+rVV10 by our DFT code, on one shifted k-point, with the ions' part from the harmonic modes at Γ. One soft mode can dominate that part in a cell.", "known_error": "These weren't checked against measurements, and defect levels in a quenched cell's gap can inflate them. In 99 chalcogenide cells the electronic constant was a median 6% above that of a method in VASP, and the static one 9%. In this cell, the program warned that the k-points may be too few for this response.", "electronic_dielectric_constant": 11.1, "static_dielectric_constant": 22.2, "mean_born_charges_e": {"Ge": 2.49, "S": -2.13, "Sb": 2.7, "Te": -1.58}}, "run_times": ["r²SCAN+rVV10 relaxation, perturbation theory with a field and Allen–Feldman sums in our DFT code (100 atoms): 923 s on 16 vCPUs (AMD EPYC)."]}